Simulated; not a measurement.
{"formula": "Sc2TiNbGe2", "space_group": "P-4m2", "property": "magnetic ground state among collinear orders", "method": {"name": "r²SCAN", "program": "dft", "known_error": "On metals with no moment on V to Ni or in an f shell in our tests, it told rightly whether a magnet has a net moment or is an antiferromagnet in 4 of 7, gave moments to 7 of 18 that have no magnetic order, and made weak magnets' moments several times too large. Its competing phases and elements may have used any of our builds. Put on one zero, their energies agreed within 0.13 meV per atom in nine of ten, but about one magnetic run in fifty ended in another state."}, "notes": ["The moments are spins alone, and a site's is that within a sphere whose radius is about 0.4 of its atom's shortest bond.", "The polarisation is averaged over about 0.1 eV."], "caution": "Some of these results are doubtful; see the notes after them.", "values": {"magnetic_order": "ferromagnetic", "kind_of_order_is_decided_in_this_method": false, "net_moment_μB_per_formula_unit": 0.51, "magnetisation_T": 0.053, "site_moments_μB": {"Sc": 0.12, "Nb": 0.04}, "spin_polarisation_at_fermi_level_percent": 33, "list_of_orders": [{"order": "parallel spins", "energy_meV_per_magnetic_atom": 0}, {"order": "no moments", "energy_meV_per_magnetic_atom": 5.9}]}, "structure": {"cell": {"a": 3.903, "c": 7.372}, "sites": [["Sc", "2g", 0, 0.5, 0.3469], ["Ti", "1a", 0, 0, 0], ["Nb", "1b", 0.5, 0.5, 0], ["Ge", "2g", 0, 0.5, 0.7357]], "relaxed_in": "r²SCAN", "starting_structure": "a calculated one from the Open Quantum Materials Database"}, "ground_state": {"method": "r²SCAN", "program": "dft", "energy_above_hull_meV_per_atom": 0}, "notes_on_the_results": {"notes": ["By their coarse meshes of k-points, the list's energies can be several meV off.", "The magnetic order is undecided, since a rougher run with opposed spins, which are slight within the atomic spheres, ended near or below parallel spins and wasn't followed up. The values are for the lowest of the other states. DFT often gives a metal weak moments that the real one lacks, so this one's may not be real.", "No state is clearly lower than this one, of those found from seven collinear starts. The list's distances and energies, per Sc, are from rougher runs with fewer k-points, on the structure relaxed from parallel spins. With the two compared states relaxed and with the full k-points, the best other state lies 5.3 meV per Sc higher. One rougher run, whose opposed spins are slight within the atomic spheres, ended 1.3 meV per Sc below parallel spins, and isn't counted among the other states. So parallel spins may lead by less or not at all."]}}